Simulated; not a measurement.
{"formula": "Hf2Fe3Ga4", "space_group": "Fmmm", "property": "orbital make-up of the electronic states", "method": {"name": "r²SCAN, with Löwdin's projections of the states", "program": "our DFT code", "known_error": "In our tests on 61 crystals, our DFT code and VASP agreed within 0.05 eV on a centre and 1 point on a share nine times in ten, but another choice of orbitals often changes a share by 10 to 60% of itself, and typically moves a centre by 0.1 eV, or by 0.3 for an early metal's d and 0.7 for a metal's p."}, "notes": ["Our DFT code projects the states on free atoms' orbitals, made orthogonal by Löwdin's method, and our own script averages over energy, so counts and shares are approximate.", "A shell's centre is the mean energy of the middle 80% of its filled states, over all its element's atoms, and its marks are the means around their 10% and 90% points. Its count includes its share of the bonds, so a formally empty shell has one too.", "Energies are from the Fermi level, and states are counted down to −12 eV, or −17 for Hf 5d, Ga 4s and Ga 4p. A shell may have gaps between its marks, so its centre is a mean and needn't be a level. Weight in a distant band can pull a mark far out, and the centre too.", "Densities of states are of both spins, and are converged to about 5%, except beside narrow peaks and in dips. Those at the Fermi level are averaged over about 0.1 eV, so beside a steep edge they take in its tail.", "The rest of the states lies in shells that aren't named, such as most elements' outer s, or in no orbital, as between the atoms. Most metals' empty p shells aren't projected on, so their neighbours' counts and shares take in part of that weight.", "These states are calculated without spin–orbit coupling, which would split Hf 5d.", "The remaining notes are on the crystal's structure and ground state.", "r²SCAN puts the magnetic metals Cr, Fe and Co too low in energy beside many of their compounds, so one that has been made can seem unstable, most of all where that element is among its competing phases.", "r²SCAN can give a metal moments that are too large, or that the real one lacks, and can choose the wrong order."], "values": {"filled_shells": {"Hf 5d": {"electrons_per_atom": 3.1, "centre_eV": -2.42, "lower_mark_eV": -6.4, "upper_mark_eV": -0.5}, "Fe 3d": {"electrons_per_atom": 6.8, "centre_eV": -2.55, "lower_mark_eV": -4.3, "upper_mark_eV": -1.0}, "Ga 4s": {"electrons_per_atom": 1.1, "centre_eV": -6.83, "lower_mark_eV": -10.2, "upper_mark_eV": -2.1}, "Ga 4p": {"electrons_per_atom": 2.3, "centre_eV": -3.7, "lower_mark_eV": -8.3, "upper_mark_eV": -0.8}}, "states_at_the_fermi_level_per_eV_per_atom": 0.34, "mean_states_per_eV_per_atom_in_ranges_from_the_fermi_level": {"−1.5 to 0 eV": 0.72, "−0.3 to 0 eV": 0.34, "0 to 0.3 eV": 0.35, "0 to 1.5 eV": 0.64}, "shares_at_the_fermi_level_percent": {"Fe 3d": 33, "Hf 5d": 33, "Ga 4p": 25, "Ga 4s": 4, "the rest": 6}, "states_at_the_fermi_level_per_eV_per_atom_of_its_element": {"Hf 5d": 0.5, "Fe 3d": 0.33, "Ga 4s": 0.027, "Ga 4p": 0.19}}, "structure": {"cell": {"a": 5.027, "b": 8.627, "c": 12.401}, "sites": [["Hf", "8i", 0, 0, 0.3761], ["Fe", "4a", 0, 0, 0], ["Fe", "8e", 0.25, 0.25, 0], ["Ga", "16m", 0, 0.1634, 0.1691]], "relaxed_in": "r²SCAN", "starting_structure": "a calculated one from the Alexandria database"}, "ground_state": {"method": "r²SCAN", "program": "our DFT code", "energy_above_hull_meV_per_atom": 21, "magnetic_order": "ferromagnetic"}, "notes_on_the_results": {"notes": ["Within 1.5 eV of the Fermi level the density of states, per eV and atom and averaged over about 0.1 eV, is highest (1.19) at −1.35 eV. Within 1.5 eV of the Fermi level it is lowest (0.32) at −0.10 eV."]}, "run_times": {"this_property": ["Our DFT code, r²SCAN single point with density of states (9 atoms, 9×9×9 k-mesh, 16×16×16 k-mesh for the density of states, spin-polarised): 60 s on 16 vCPUs (AMD EPYC)."]}}